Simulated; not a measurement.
{"formula": "RbPbCl3", "space_group": "R-3", "property": "band gap", "method": {"name": "HSE06, without phonons or spin–orbit coupling, but for the values that name the coupling", "program": "dft", "known_error": "In our tests on 56 compounds of Tl, Pb or Bi, HSE06 without spin–orbit coupling missed the measured gap by 0.5 eV on average, and was usually too wide."}, "notes": ["The change that spin–orbit coupling makes to the gap is from HSE06 made self-consistent with it.", "If this is a halide perovskite, its gap with the coupling is far too narrow: in our tests by 0.5 eV with germanium, and in static cubic cells by 1.1 to 2.1 with tin and 1.5 with lead.", "Coordinates of k are in the reciprocal axes of the conventional cell."], "caution": "The crystal's structure or ground state is in some doubt; see the notes after the results.", "structure": {"cell": {"a": 7.688, "c": 20.711}, "sites": [["Rb", "6c", 0, 0, 0.1361], ["Pb", "6c", 0, 0, 0.3428], ["Cl", "18f", 0.0286, 0.3997, 0.9215]], "relaxed_in": "r²SCAN+rVV10", "starting_structure": "a calculated one from the Alexandria database"}, "values": {"band_gap_eV": 4.6, "gap_type": "indirect", "valence_top_at": "Γ", "conduction_bottom_at": "zone-boundary point k = (0, 0, 1.5)", "least_direct_gap_eV": 4.73, "least_direct_gap_at": "zone-boundary point k = (0, 0, 1.5)", "band_gap_with_spin_orbit_eV": 4.06, "least_direct_gap_with_spin_orbit_eV": 4.19}, "ground_state": {"method": "r²SCAN+rVV10", "program": "dft", "energy_above_hull_meV_per_atom": 60, "band_gap_eV": 4.02, "band_gap_with_spin_orbit_eV": 3.48, "magnetic_order": "none"}, "notes_on_the_results": {"notes": ["The remaining notes are on the crystal's structure and ground state.", "Another structure of this formula, one built by analogy with a form of RbPbI₃, in space group Pnma, lies 42 meV per atom below the crystal."]}, "run_times": {"this_property": ["HSE06 single point with band energies, 2 runs (10 atoms, 16 k-points): 16 s (bands at 2 k-points) and 16 s (bands at 1 k-point) on 16 vCPUs.", "HSE06+SOC single point with band energies (10 atoms, 16 k-points, bands at 1 k-point): 1.8 min on 16 vCPUs (Intel Xeon).", "Together these used 38 vCPU-minutes."]}}